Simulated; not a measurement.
{"formula": "Ba3Sn2O7", "space_group": "I4/mmm", "property": "point defect", "of": {"defect": "Ho on Ba's site", "site": ["Ba", "4e", 0, 0, 0.1853]}, "method": {"name": "r²SCAN supercell at one k-point, searched from several starting structures in PBEsol, corrected for its size, and set against HSE06's band edges, with the 4f electrons of Ho held in the core, as many as Ho³⁺ has", "program": "VASP 6.6.1, with our DFT code for the band edges and the permittivity, and pydefect 0.10.1 for the correction", "known_error": "This sort of defect wasn't checked systematically, but donors' levels deeper than 0.1 eV were 0.4 eV from measured ones on average, and anion vacancies' 0.6 eV; any level at which the 4f shell of Ho gains or loses an electron is missing, and so is any charge that needs one; formation energies were 0.5 eV off for Schottky and Frenkel pairs, nearly all in halides, and a like calculation of neutral oxygen vacancies was 0.8 eV off."}, "notes": ["Charges from +1 to −1 were calculated, in a supercell of 108 atoms whose images lie 12.4 Å apart. There, at one mean-value k-point, away from Γ, VASP relaxed eleven defect structures with PBEsol, and then, with r²SCAN, the best at each charge that the defect held. A relaxation stops, often at its first step in the second functional, once it is predicted to gain under 4 meV more in the first or 8 meV in the second, and that gain is counted. One that runs out of steps may have up to 50 meV left. The size correction (after Kumagai and Oba) uses a static permittivity of 14.0 to 18.8 by axis. Of two sites it is on the one that is lowest at a charge of +1, by 0.35 eV in PBEsol. Its other charges were started only there, and on another site its levels may differ.", "The remaining notes are on the crystal's structure and ground state.", "The gap in r²SCAN is typically 20 to 30% too narrow, by our tests."], "caution": "Some of these results are doubtful; see the notes after them.", "values": {"host_band_gap_eV": 3.54, "stable_charges": [1, 0], "transition_levels": [{"charges": "+1/0", "above_valence_band_eV": 3.52, "below_conduction_band_eV": 0.02, "kind": "shallow donor"}], "formation_energy_with_fermi_level_at_valence_band_top_eV": {"+1": -1.26, "0": 2.26}, "formation_energy_with_fermi_level_in_mid_gap_eV": 0.51, "growth_for_these_energies": {"favours_the_defect": "most", "chemical_potentials_from_elements_at_0_K_eV": {"Ho": -5.12, "Ba": -2.83}, "in_equilibrium_with": ["elemental Sn", "solid Ba₄Sn₃O₁₀ (structure by analogy)", "solid Ho₂O₃ from the Materials Project"]}}, "structure": {"cell": {"a": 4.148, "c": 21.564}, "sites": [["Ba", "2a", 0, 0, 0], ["Ba", "4e", 0, 0, 0.1853], ["Sn", "4e", 0, 0, 0.4038], ["O", "2b", 0, 0, 0.5], ["O", "4e", 0, 0, 0.3084], ["O", "8g", 0, 0.5, 0.0952]], "relaxed_in": "r²SCAN", "starting_structure": "a calculated one from the Open Quantum Materials Database"}, "ground_state": {"method": "r²SCAN", "program": "our DFT code", "energy_above_hull_meV_per_atom": 0, "magnetic_order": "none"}, "notes_on_the_results": {"notes": ["Aligned by the mean electrostatic potential, HSE06's valence-band top lies 0.83 eV below r²SCAN's, and its conduction-band bottom 0.12 eV above r²SCAN's, whose gap is 2.59 eV with the supercell's settings. These values leave out spin–orbit coupling, which hardly changes the ground state's gap. Unless it is said below, a deep level stays put while those edges move, so its depth changes by that edge's shift.", "The level (+1/0) is shallow: no deeper state of its electron was found by a search that began in PBEsol, and a hydrogen-like model with a calculated band mass of 0.37 free-electron masses binds it by roughly 0.017 eV.", "At a charge of +1, it has 7 O at 2.35 to 2.83 Å, where Ba had 9 O at 2.65 to 2.94 Å (of which 2 O are now 3.25 Å away), and lies 0.4 Å off the site.", "The 4f electrons of Ho are held in the core, so any band edge, level or trapping that they would bring is left out. At a charge of −1 the extra electrons spread widely from each of the search's usual starting structures that settled in PBEsol, whose conduction band lies too low. So four distorted starting structures were relaxed again at a k-point where that band lies 0.77 eV higher. None gave a settled structure with those electrons localised in the gap. A DX centre isn't ruled out.", "O₂ is taken as no richer than at 1000 K and 1 bar, and all else is at 0 K. With the Fermi level less than 1.26 eV above the valence-band top its energy is below zero, so it would form until it had pushed the Fermi level back.", "Only the nearest neighbours are listed, so longer bonds may be left out. HSE06 often makes so wide a gap too narrow, by a few tenths of an eV or, in the widest, by over 2 eV, so levels may lie further from one edge or both than is given, and one just inside the true gap may be missed. The edges' error also passes into the formation energies of charged states, and of those with a shallow or localised carrier."]}, "run_times": {"this_property": ["Our DFT code, r²SCAN single point (12 atoms, 64 k-points): 6 s on 4 vCPUs (Intel Xeon 6975P-C).", "Our DFT code, HSE06 single point with band energies (12 atoms, 64 k-points, bands at 1 k-point): 16 min on 16 vCPUs (Intel Xeon).", "Our DFT code, r²SCAN single point with band energies (12 atoms, 147 k-points, bands at 4 k-points): 6 s on 4 vCPUs (AMD EPYC).", "Our DFT code, r²SCAN DFPT Γ-point phonons, permittivity and Born charges with their ground state (12 atoms, 100 k-points, further k-points of its own for the field's response): 27 s on 16 vCPUs (AMD EPYC).", "pydefect, finite-size charge corrections, 12 runs: 2 to 3 s each on 4 vCPUs, summing to 26 s.", "Its runs, timed or not, include those on the perfect crystal, and any on an element, but not those behind its hull of competing phases."]}}